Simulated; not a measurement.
{"formula": "TaPd2Au6", "space_group": "C2/m", "property": "orbital make-up of the electronic states", "method": {"name": "r²SCAN, with Löwdin's projections of the states", "program": "our DFT code", "known_error": "In our tests on 61 crystals, our DFT code and VASP agreed within 0.05 eV on a centre and 1 point on a share nine times in ten, but another choice of orbitals often changes a share by 10 to 60% of itself, and typically moves a centre by 0.1 eV, or by 0.3 for an early metal's d and 0.7 for a metal's p."}, "notes": ["Our DFT code projects the states on free atoms' orbitals, made orthogonal by Löwdin's method, and our own script averages over energy, so counts and shares are approximate.", "A shell's centre is the mean energy of the middle 80% of its filled states, over all its element's atoms, and its marks are the means around their 10% and 90% points. Its count includes its share of the bonds, so a formally empty shell has one too.", "Energies are from the Fermi level, and states are counted down to −12 eV, or −17 for Ta 5d. A shell may have gaps between its marks, so its centre is a mean and needn't be a level. Weight in a distant band can pull a mark far out, and the centre too.", "Densities of states are of both spins, and are converged to about 5%, except beside narrow peaks and in dips. Those at the Fermi level are averaged over about 0.1 eV, so beside a steep edge they take in its tail.", "The rest of the states lies in shells that aren't named, such as most elements' outer s, or in no orbital, as between the atoms. Most metals' empty p shells aren't projected on, so their neighbours' counts and shares take in part of that weight.", "These states are calculated without spin–orbit coupling, which would split Au 5d and Ta 5d."], "values": {"filled_shells": {"Ta 5d": {"electrons_per_atom": 3.8, "centre_eV": -3.43, "lower_mark_eV": -6.6, "upper_mark_eV": -0.3}, "Pd 4d": {"electrons_per_atom": 9.3, "centre_eV": -3.08, "lower_mark_eV": -5.6, "upper_mark_eV": -1.6}, "Au 5d": {"electrons_per_atom": 9.7, "centre_eV": -4.71, "lower_mark_eV": -6.6, "upper_mark_eV": -2.5}}, "states_at_the_fermi_level_per_eV_per_atom": 0.58, "mean_states_per_eV_per_atom_in_ranges_from_the_fermi_level": {"−1.5 to 0 eV": 0.42, "−0.3 to 0 eV": 0.45, "0 to 0.3 eV": 0.49, "0 to 1.5 eV": 0.49}, "shares_at_the_fermi_level_percent": {"Ta 5d": 32, "Au 5d": 17, "Pd 4d": 17, "the rest": 33}, "states_at_the_fermi_level_per_eV_per_atom_of_its_element": {"Ta 5d": 1.7, "Pd 4d": 0.45, "Au 5d": 0.15}}, "structure": {"cell": {"a": 12.548, "b": 3.942, "c": 6.484, "beta": 108.92}, "sites": [["Ta", "2a", 0, 0, 0], ["Pd", "4i", 0.4501, 0, 0.6792], ["Au", "4i", 0.1089, 0, 0.6738], ["Au", "4i", 0.2176, 0, 0.3354], ["Au", "4i", 0.3387, 0, 0.9929]], "relaxed_in": "r²SCAN", "starting_structure": "a calculated one from the Alexandria database"}, "ground_state": {"method": "r²SCAN", "program": "our DFT code", "energy_above_hull_meV_per_atom": 53, "magnetic_order": "none"}, "notes_on_the_results": {"notes": ["Within 1.5 eV of the Fermi level the density of states, per eV and atom and averaged over about 0.1 eV, is highest (0.69) at +0.70 eV. Within 1.5 eV of the Fermi level it is lowest (0.32) at +0.40 eV."]}, "run_times": {"this_property": ["Our DFT code, r²SCAN single point with density of states (9 atoms, 600 k-points, 3,564-point k-mesh for the density of states): 65 s on 16 vCPUs (AMD EPYC)."]}}